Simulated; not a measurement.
{"formula": "K3Y2CrSe6", "space_group": "C2/m", "property": "orbital make-up of the electronic states", "method": {"name": "r²SCAN+rVV10, with Löwdin's projections of the states", "program": "our DFT code", "known_error": "In our tests on 61 crystals, our DFT code and VASP agreed within 0.05 eV on a centre and 1 point on a share nine times in ten, but another choice of orbitals often changes a share by 10 to 60% of itself, and typically moves a centre by 0.1 eV, or by 0.3 for an early metal's d and 0.7 for a metal's p."}, "notes": ["Our DFT code projects the states on free atoms' orbitals, made orthogonal by Löwdin's method, and our own script averages over energy, so counts and shares are approximate.", "A shell's centre is the mean energy of the middle 80% of its filled states, over all its element's atoms, and its marks are the means around their 10% and 90% points. Its count includes its share of the bonds, so a formally empty shell has one too.", "Energies are from the valence-band top, and states are counted down to −17 eV. A shell may have gaps between its marks, so its centre is a mean and needn't be a level. Weight in a distant band can pull a mark far out, and the centre too.", "The shares of the highest filled and the lowest empty state are means over any states that are degenerate with them. Those within 0.3 eV can differ, since a flatter band nearby can outweigh that state.", "The rest of the states lies in shells that aren't named, such as most elements' outer s, or in no orbital, as between the atoms. Most metals' empty p shells aren't projected on, so their neighbours' counts and shares take in part of that weight.", "The d shell of Y is wide enough to take in part of the neighbours' states, so its weight in the filled states can be too high.", "These states are calculated without spin–orbit coupling, which would split Se 4p.", "The remaining notes are on the crystal's structure and ground state.", "Without a U, the gap in r²SCAN+rVV10 of a compound with moments on an open d shell can be several times too narrow.", "r²SCAN+rVV10 can choose the wrong magnetic order, or give one to a crystal that really has none."], "caution": "The crystal's structure or ground state is in some doubt; see the notes after the results.", "values": {"filled_shells": {"K 3p": {"electrons_per_atom": 6.0, "centre_eV": -13.49, "lower_mark_eV": -13.7, "upper_mark_eV": -13.2}, "Y 4d": {"electrons_per_atom": 1.8, "centre_eV": null, "lower_mark_eV": null, "upper_mark_eV": -1.1}, "Cr 3d": {"electrons_per_atom": 4.6, "centre_eV": -1.8, "lower_mark_eV": -3.3, "upper_mark_eV": -0.7}, "Se 4p": {"electrons_per_atom": 4.9, "centre_eV": -1.82, "lower_mark_eV": -3.1, "upper_mark_eV": -0.7}}, "shares_within_0.3_eV_of_the_valence_band_top_percent": {"Se 4p": 92, "Cr 3d": 4, "Y 4d": 2, "the rest": 2}, "shares_within_0.3_eV_of_the_conduction_band_bottom_percent": {"Cr 3d": 49, "Se 4p": 36, "Y 4d": 7, "the rest": 8}, "shares_of_the_highest_filled_state_percent": {"Se 4p": 98, "the rest": 2}, "shares_of_the_lowest_empty_state_percent": {"Cr 3d": 50, "Se 4p": 31, "Y 4d": 6, "the rest": 13}, "other_spins_edge_below_the_valence_band_top_eV": 0.05, "other_spins_edge_above_the_conduction_band_bottom_eV": 0.57, "top_and_bottom_have_opposite_spins": false}, "structure": {"cell": {"a": 7.024, "b": 12.171, "c": 7.893, "beta": 107.38}, "sites": [["K", "2a", 0, 0, 0], ["K", "4g", 0, 0.3274, 0], ["Y", "4h", 0, 0.166, 0.5], ["Cr", "2d", 0, 0.5, 0.5], ["Se", "4i", 0.2584, 0, 0.7009], ["Se", "8j", 0.221, 0.3453, 0.699]], "relaxed_in": "r²SCAN+rVV10", "starting_structure": "a calculated one from the Alexandria database"}, "ground_state": {"method": "r²SCAN+rVV10", "program": "our DFT code", "energy_above_hull_meV_per_atom": 43, "magnetic_order": "ferromagnetic", "kind_of_order_is_decided_in_this_method": false}, "notes_on_the_results": {"notes": ["Part of Y 4d lies far down, among the s bands, which pull its lower mark down to −11.2 eV, and can pull its centre too, which comes out at −2.92 eV, so neither is given as a value.", "The highest energy at which K 3p holds most of the states is −13.35 eV, and the next band begins 0.65 eV above that.", "The remaining notes are on the crystal's structure and ground state.", "The magnetic order is undecided, since the lowest states are too close to rank with confidence.", "The gap depends on the order: in r²SCAN+rVV10 and on the same k-points, another state, with opposed spins and no net moment, has a gap that is 0.07 eV wider."]}, "run_times": {"this_property": ["Our DFT code, r²SCAN+rVV10 single point with density of states (12 atoms, 100 k-points, 800-point k-mesh for the density of states, spin-polarised): 3.3 min on 16 vCPUs (Intel Xeon)."]}}